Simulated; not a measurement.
{"formula": "Cu3Te2", "space_group": "P2_1/m", "property": "relaxed structure and formation energy", "method": {"name": "r²SCAN", "program": "dft", "known_error": "On compounds other than oxides and halides in our tests, it missed measured formation enthalpies by 0.06 eV per atom and volumes by 1.6% on average. Its competing phases and elements may have used any of our builds. Put on one zero, their energies agreed within 0.13 meV per atom in nine of ten, but about one magnetic run in fifty ended in another state."}, "notes": ["A learned potential took the relaxation's first steps, and DFT finished it. No distortion of lower symmetry was looked for, except any that an order of spins or orbitals brings, so the crystal may be unstable against one.", "The values with spin–orbit coupling rest on a further run, with no atom moved. All the others leave it out.", "The hull is built from a list of measured and predicted phases of these elements, in the same method. Most of those were relaxed by a learned potential and then loosely by DFT, which in a few left the potential's cell as it was.", "In our tests the cohesive energies of 22 transition metals missed by 0.4 eV per atom on average, and a compound carries its elements' errors in proportion.", "The states at the Fermi level are averaged over about 0.1 eV.", "A label such as Cu1 counts that element's sites, in the structure's order.", "The formation energy is relative to fcc Cu and trigonal Te."], "values": {"formation_energy_eV_per_atom": -0.059, "energy_above_hull_meV_per_atom": 24, "cohesive_energy_eV_per_atom": 3.3, "band_gap_eV": 0.0, "states_at_fermi_level_per_eV_per_atom": 0.39, "unenhanced_sommerfeld_coefficient_mJ_per_K2_per_mol_of_atoms": 0.91, "density_g_per_cm3": 7.46, "volume_Å3_per_atom": 19.85, "magnetic_order": "none", "formation_energy_with_spin_orbit_eV_per_atom": -0.056, "band_gap_with_spin_orbit_eV": 0.0, "states_at_fermi_level_with_spin_orbit_per_eV_per_atom": 0.36, "dimensions_of_bonding": 3, "is_polar": false, "nearest_neighbours_Å": {"Cu–Cu": 2.56, "Cu–Te": 2.6}, "neighbours": {"Cu1": "5 Cu (1 at 2.56, 2 at 2.80 and 2 at 2.87 Å) and 4 Te (1 at 2.60, 1 at 2.61 and 2 at 2.65 Å) [CuTe₄ tetrahedron, angles 97 to 118°]", "Cu2": "4 Cu (1 at 2.56, 1 at 2.61 and 2 at 2.65 Å) and 5 Te (1 at 2.78, 2 at 2.79 and 2 at 2.86 Å) [1 more Te at 3.51 Å]", "Cu3": "7 Cu at 2.61 to 2.80 Å and 4 Te (3 at 2.67 and 1 at 2.69 Å) [CuTe₄ tetrahedron, angles 96 to 118°]", "Te1": "6 Cu at 2.60 to 2.79 Å", "Te2": "7 Cu at 2.61 to 2.86 Å"}, "lowest_mixture_of_other_formulas": [{"formula": "Cu7Te4", "space_group": "P-3m1", "share_of_atoms": 0.733, "formation_energy_eV_per_atom": -0.081, "structure_is_from": "OQMD"}, {"formula": "CuTe", "space_group": "C2/m", "share_of_atoms": 0.267, "formation_energy_eV_per_atom": -0.091, "structure_is_from": "our own calculations"}], "energy_above_that_mixture_meV_per_atom": 24}, "structure": {"cell": {"a": 6.288, "b": 3.999, "c": 7.894, "beta": 90.19}, "sites": [["Cu", "2e", 0.0053, 0.25, 0.1302], ["Cu", "2e", 0.7287, 0.25, 0.3676], ["Cu", "2e", 0.994, 0.25, 0.6218], ["Te", "2e", 0.2707, 0.25, 0.879], ["Te", "2e", 0.2875, 0.25, 0.3739]], "relaxed_in": "r²SCAN", "before_relaxation": {"source": "a calculated one from the Alexandria database", "space_group": "P2_1/m", "cell": {"a": 6.379, "b": 4.005, "c": 7.851, "beta": 90.69}, "sites": [["Cu", "2e", 0.0032, 0.25, 0.1262], ["Cu", "2e", 0.7264, 0.25, 0.3666], ["Cu", "2e", 0.9939, 0.25, 0.6246], ["Te", "2e", 0.2776, 0.25, 0.8816], ["Te", "2e", 0.2887, 0.25, 0.3745]]}}, "notes_on_the_results": {"notes": ["Through its 4 Te, Cu1 shares edges with 5 Cu, and corners with 11 Cu (Cu–Te–Cu 94 to 132°). Through its 5 Te, Cu2 shares edges with 8 Cu, and corners with 12 Cu (Cu–Te–Cu 119 to 134°). Through its 4 Te, Cu3 shares edges with 7 Cu, and corners with 9 Cu (Cu–Te–Cu 94 to 134°).", "Another structure of this formula, one built by analogy with a form of Cu₃Se₂, in space group P-42_1m, lies 12 meV per atom below the crystal. That structure has a formation energy of −0.072 eV per atom and 20.4 Å³ per atom, and is listed with 10 atoms in its primitive cell. On its own mesh of k-points, that structure's gap is zero in r²SCAN.", "The CuTe in the mixture lies 12 meV per atom below a measured form, which is in space group Pmmn (COD 1526237).", "No lower state came from starting with parallel spins."]}, "run_times": {"relaxation_and_ground_state": ["The learned potential PET-MAD, first guess at the structure, which DFT may not use (10 atoms): 10 s on 4 vCPUs (Intel Xeon).", "r²SCAN single point, 2 runs (10 atoms): 12 s (168 k-points, light settings) and 14 s (48 k-points, spin-polarised) on 4 vCPUs.", "r²SCAN single point, 3 runs (10 atoms): from 8 s (168 k-points, spin-polarised, light settings) to 20 s (448 k-points) on 16 vCPUs (AMD EPYC), summing to 38 s.", "r²SCAN relaxation (10 atoms, 192 k-points, 6 steps): 15 s on 16 vCPUs (AMD EPYC).", "r²SCAN single point with band energies (10 atoms, 240 k-points, bands at 304 k-points): 15 s on 16 vCPUs (AMD EPYC).", "r²SCAN single point with density of states (10 atoms, 96 k-points, 768-point k-mesh for the density of states): 12 s on 16 vCPUs (AMD EPYC).", "r²SCAN+SOC single point with density of states (10 atoms, 96 k-points, 768-point k-mesh for the density of states): 42 s on 16 vCPUs (AMD EPYC).", "Together these used 35 vCPU-minutes."]}}